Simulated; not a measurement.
{"formula": "Hf2Nb3Ge4", "space_group": "Pnma", "property": "orbital make-up of the electronic states", "method": {"name": "r²SCAN, with Löwdin's projections of the states", "program": "our DFT code", "known_error": "In our tests on 61 crystals, our DFT code and VASP agreed within 0.05 eV on a centre and 1 point on a share nine times in ten, but another choice of orbitals often changes a share by 10 to 60% of itself, and typically moves a centre by 0.1 eV, or by 0.3 for an early metal's d and 0.7 for a metal's p."}, "notes": ["Our DFT code projects the states on free atoms' orbitals, made orthogonal by Löwdin's method, and our own script averages over energy, so counts and shares are approximate.", "A shell's centre is the mean energy of the middle 80% of its filled states, over all its element's atoms, and its marks are the means around their 10% and 90% points. Its count includes its share of the bonds, so a formally empty shell has one too.", "Energies are from the Fermi level, and states are counted down to −17 eV. A shell may have gaps between its marks, so its centre is a mean and needn't be a level. Weight in a distant band can pull a mark far out, and the centre too.", "Densities of states are of both spins, and are converged to about 5%, except beside narrow peaks and in dips. Those at the Fermi level are averaged over about 0.1 eV, so beside a steep edge they take in its tail.", "The rest of the states lies in shells that aren't named, such as most elements' outer s, or in no orbital, as between the atoms. Most metals' empty p shells aren't projected on, so their neighbours' counts and shares take in part of that weight.", "These states are calculated without spin–orbit coupling, which would split Hf 5d."], "structure": {"cell": {"a": 6.803, "b": 13.192, "c": 6.942}, "sites": [["Hf", "8d", 0.0116, 0.0911, 0.1751], ["Nb", "4c", 0.1653, 0.25, 0.507], ["Nb", "8d", 0.1586, 0.6244, 0.3341], ["Ge", "4c", 0.0396, 0.25, 0.888], ["Ge", "4c", 0.3069, 0.25, 0.1505], ["Ge", "8d", 0.1836, 0.0401, 0.5386]], "relaxed_in": "r²SCAN", "starting_structure": "a calculated one from the Materials Project"}, "values": {"filled_shells": {"Hf 5d": {"electrons_per_atom": 3.1, "centre_eV": -2.81, "lower_mark_eV": -7.5, "upper_mark_eV": -0.8}, "Nb 4d": {"electrons_per_atom": 4.4, "centre_eV": -2.69, "lower_mark_eV": -6.6, "upper_mark_eV": -0.8}, "Ge 4s": {"electrons_per_atom": 1.2, "centre_eV": -9.78, "lower_mark_eV": -11.4, "upper_mark_eV": -6.6}, "Ge 4p": {"electrons_per_atom": 2.9, "centre_eV": -3.84, "lower_mark_eV": -6.6, "upper_mark_eV": -2.0}}, "states_at_the_fermi_level_per_eV_per_atom": 0.4, "mean_states_per_eV_per_atom_in_ranges_from_the_fermi_level": {"−1.5 to 0 eV": 0.41, "−0.3 to 0 eV": 0.34, "0 to 0.3 eV": 0.46, "0 to 1.5 eV": 0.57}, "shares_at_the_fermi_level_percent": {"Nb 4d": 57, "Hf 5d": 26, "Ge 4p": 12, "Ge 4s": 1, "the rest": 4}, "states_at_the_fermi_level_per_eV_per_atom_of_its_element": {"Hf 5d": 0.46, "Nb 4d": 0.69, "Ge 4s": 0.008, "Ge 4p": 0.11}}, "ground_state": {"method": "r²SCAN", "program": "our DFT code", "energy_above_hull_meV_per_atom": 0, "magnetic_order": "none"}, "notes_on_the_results": {"notes": ["Within 1.5 eV of the Fermi level the density of states, per eV and atom and averaged over about 0.1 eV, is highest (0.86) at the upper end of that range. Within 1.5 eV of the Fermi level it is lowest (0.22) at −0.35 eV."]}, "run_times": {"this_property": ["Our DFT code, r²SCAN single point with density of states (36 atoms, 75 k-points, 500-point k-mesh for the density of states): 4.1 min on 16 vCPUs (AMD EPYC)."]}}